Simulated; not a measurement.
{"formula": "InBO3", "space_group": "R-3c", "property": "point defect", "of": {"defect": "interstitial H"}, "method": {"name": "HSE06 supercell at one k-point, with the atoms held where r²SCAN left them after a search in PBEsol, and corrected for its size", "program": "VASP 6.6.1, with our DFT code for the band gap and the permittivities, and pydefect 0.10.1 for the correction", "known_error": "Hydrogen's levels were 0.09 eV from measured ones on average in eight semiconductors, though in wide gaps it came out deep where a shallow state is also seen."}, "notes": ["Charges from +1 to −1 were calculated, in a supercell of 80 atoms whose images lie 9.7 Å apart. There, at one mean-value k-point, away from Γ, VASP relaxed nine defect structures with PBEsol, and then, with r²SCAN, the best at each charge that the defect held. A relaxation stops, often at its first step in the second functional, once it is predicted to gain under 4 meV more in the first or 8 meV in the second, and that gain is counted. One that runs out of steps may have up to 50 meV left. The size correction (after Kumagai and Oba) uses a static permittivity of 9.3 to 9.5 by axis.", "Only its likeliest places were calculated, so a lower one may have been missed. Only the nearest neighbours are listed, so longer bonds may be left out.", "The remaining notes are on the crystal's structure and ground state.", "The gap in r²SCAN is typically 20 to 30% too narrow, by our tests."], "caution": "Some of these results are doubtful; see the notes after them.", "values": {"host_band_gap_eV": 4.7, "stable_charges": [1, -1], "transition_levels": [{"charges": "+1/-1", "above_valence_band_eV": 4.1, "below_conduction_band_eV": 0.6}]}, "structure": {"cell": {"a": 4.841, "c": 15.511}, "sites": [["In", "6b", 0, 0, 0], ["B", "6a", 0, 0, 0.25], ["O", "18e", 0.2844, 0, 0.25]], "relaxed_in": "r²SCAN", "starting_structure": "a measured one from the Crystallography Open Database"}, "ground_state": {"method": "r²SCAN", "program": "our DFT code", "energy_above_hull_meV_per_atom": 0, "magnetic_order": "none"}, "notes_on_the_results": {"notes": ["VASP then ran HSE06 on four of the defect's structures and on the perfect cell, with the atoms held. Those are the states that were stable in r²SCAN or might become so, and the hybrid hasn't tested any other charge. The valence-band top is the perfect cell's highest level, moved by r²SCAN's step from its k-point to the true top, and the gap of 4.7 eV is HSE06's by our DFT code.", "As the Fermi level rises through the gap, the defect's charge goes from +1 to −1. (+1/−1) lies 4.10 eV above the valence-band top and 0.60 eV below the conduction-band bottom. It takes more than one electron at once (negative U), and there the charge 0 lies 0.54 eV higher by a hydrogen-like estimate.", "Counting from the valence-band top, the study from r²SCAN's energies, in the same gap, has (+1/−1) at 4.01 eV.", "At a charge of +1, it has 1 O at 1.10 Å. At a charge of −1, it has 1 B at 1.19 Å.", "HSE06 often makes so wide a gap too narrow, by a few tenths of an eV or, in the widest, by over 2 eV, so levels may lie further from one edge or both than is given, and one just inside the true gap may be missed."]}, "run_times": {"this_property": ["Our DFT code, r²SCAN single point (10 atoms, 108 k-points): 4 s on 4 vCPUs (AMD EPYC 9R45).", "Our DFT code, HSE06 single point (10 atoms, 4×4×4 k-mesh): 5 s on 16 vCPUs (AMD EPYC).", "Our DFT code, r²SCAN single point with band energies (10 atoms, 196 k-points, bands at 4 k-points): 6 s on 4 vCPUs (Intel Xeon 6975P-C).", "Our DFT code, r²SCAN DFPT Γ-point phonons, permittivity and Born charges with their ground state (10 atoms, 108 k-points, further k-points of its own for the field's response): 21 s on 4 vCPUs (Intel Xeon 6975P-C).", "pydefect, finite-size charge corrections, 18 runs: 2 to 5 s each on 4 vCPUs, summing to 48 s.", "Its runs, timed or not, include those on the perfect crystal, and the semilocal search for the defect's structures."]}}